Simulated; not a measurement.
{"formula": "Cu2Sc2O5", "space_group": "Pna2_1", "property": "surface energy and band edges", "of": {"face": "(1 0 0)", "termination": "O, with Cu at 0.61 Å, Sc at 1.13 Å and O at 1.55 Å beneath it as cut"}, "method": {"name": "r²SCAN on a slab, with HSE06 for the band edges that are marked so", "program": "dft", "known_error": "Magnets with a gap are untested, and on ten faces of other crystals ionisation energies were on average 0.8 eV too low in r²SCAN and 0.4 eV off in HSE06, and up to 1.7 and 1.1 too low."}, "notes": ["The slab was started in the crystal's magnetic order, and no other was tried at the face.", "The band edges are the crystal's own, and leave out the face's states in the gap.", "The moments are sizes, for each element's outermost atoms, however deep those lie. Each is within a sphere whose radius is about 0.4 of its atom's shortest bond, so a change in that bond at the face changes the value by that alone.", "The cut isn't flat, but goes round some atoms.", "The cut breaks 10.3 Cu–O (1.92 Å) and 5.2 Sc–O (2.08 Å) bonds per nm², for the two new faces together.", "The slab's atoms weren't shaken in DFT, so any distortion that orders the orbitals at the face may have been missed. In our tests with a U on six faces whose ions have a choice of orbitals, shaking lowered two surface energies, by 12 and 23%.", "The slab is bare and stoichiometric. A learned potential (PET-OMat) chose its cut and starting positions, from which r²SCAN relaxed it, with its middle held. A reconstruction may have been missed.", "The remaining notes are on the crystal's structure and ground state.", "r²SCAN can choose the wrong magnetic order, or give one to a crystal that really has none."], "caution": "The crystal's structure or ground state is in some doubt; see the notes after the results.", "values": {"surface_energy_J_per_m2": 1.4, "ionisation_energy_eV": 5.8, "electron_affinity_eV": 4.44, "ionisation_energy_hse06_eV": 6.69, "electron_affinity_hse06_eV": 3.17, "gap_at_face_eV": 0.64, "empty_surface_states_below_conduction_bottom_eV": 0.71, "tensile_surface_stress_averaged_over_directions_N_per_m": 0.3, "outer_atoms_move_out_from_slab_middle_A": {"O": -0.09}, "moment_within_spheres_of_topmost_atoms_μB": {"Cu": 0.54}, "their_moment_within_spheres_in_the_crystal_μB": {"Cu": 0.64}}, "structure": {"cell": {"a": 10.438, "b": 3.217, "c": 12.016}, "sites": [["Cu", "4a", 0.0095, 0.1559, 0], ["Cu", "4a", 0.2398, 0.3513, 0.1098], ["Sc", "4a", 0.0397, 0.2828, 0.7202], ["Sc", "4a", 0.2105, 0.2831, 0.3901], ["O", "4a", 0.0682, 0.2161, 0.1546], ["O", "4a", 0.0799, 0.7736, 0.3574], ["O", "4a", 0.1247, 0.2101, 0.5549], ["O", "4a", 0.1703, 0.7855, 0.7523], ["O", "4a", 0.1812, 0.2895, 0.9549]], "relaxed_in": "r²SCAN", "starting_structure": "a measured one from the Crystallography Open Database", "slab": {"atoms": 72, "thickness_A": 20.9, "surface_cell": {"a": 3.22, "b": 12.02, "gamma": 90.0}}}, "ground_state": {"method": "r²SCAN", "program": "dft", "energy_above_hull_meV_per_atom": 40, "magnetic_order": "antiferromagnetic"}, "notes_on_the_results": {"notes": ["The remaining notes are on the crystal's structure and ground state.", "Without a U, the gap in r²SCAN of a compound with moments on an open d shell can be several times too narrow."]}, "run_times": {"this_property": ["The learned potential PET-OMat, first guess at the structure, which DFT may not use (36 atoms): 25 s on 4 vCPUs (Intel Xeon).", "The learned potential PET-OMat, screening and relaxations of candidate slabs, 5 runs: from 13 s (at most 96 atoms) to 5.0 min (at most 200 atoms, 8 faces) on 16 vCPUs, summing to 16 min.", "r²SCAN relaxation in a fixed cell, 5 runs (spin-polarised, cell with vacuum): from 49 s (36 atoms, 10 k-points, 6 steps) to 7.3 min (144 atoms, 12 k-points, 5 steps) on 16 vCPUs (AMD EPYC), summing to 17 min.", "r²SCAN relaxation in a fixed cell (216 atoms, 6 k-points, spin-polarised, cell with vacuum, 5 steps): 8.2 min on 32 vCPUs (AMD EPYC).", "r²SCAN single point, 14 runs (spin-polarised): from 28 s (36 atoms, 10 k-points, cell with vacuum) to 13 min (216 atoms, 9 k-points, cell with vacuum) on 16 vCPUs (AMD EPYC), summing to 43 min.", "r²SCAN single point with band energies, 4 runs (spin-polarised): from 21 s (36 atoms, 24 k-points, bands at 1 k-point) to 27 min (216 atoms, 9 k-points, bands at 14 k-points, cell with vacuum) on 16 vCPUs (AMD EPYC), summing to 41 min.", "HSE06 single point with band energies (36 atoms, 24 k-points, bands at 4 k-points, spin-polarised): 2.3 min on 32 vCPUs (AMD EPYC).", "HSE06 single point, out of memory (144 atoms, 4 k-points, spin-polarised, cell with vacuum): 2.0 min on 16 vCPUs (AMD EPYC).", "HSE06 single point (72 atoms, 6 k-points, spin-polarised, cell with vacuum): 76 min on 32 vCPUs (AMD EPYC).", "HSE06 single point (36 atoms, 10 k-points, spin-polarised, cell with vacuum): 35 min on 16 vCPUs (AMD EPYC).", "Together these used 87 vCPU-hours.", "These runs were for 3 cuts of its faces together."]}}